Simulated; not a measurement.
{"formula": "MgHg2", "space_group": "I4/mmm", "property": "optical response and colour of a metal", "method": {"name": "r²SCAN", "program": "dft", "known_error": "In our tests on 21 metals, its reflectance near 633 nm missed the measured one by 4 percentage points in the median, but by 19 to 28 in copper, TiN and AuAl₂, and in an earlier test by 38 in VN."}, "notes": ["The spectrum is that of independent particles, without local fields or spin–orbit coupling. The free electrons' damping isn't calculated, but taken as 0.1 eV. The transitions between bands are smeared by 0.1 eV, and their lifetimes, which would smooth peaks and dips, are left out.", "A reflectance is a flat surface's at normal incidence, and the colour is that of its mirror reflection in daylight. They and ε are means over polarisations. The film is free-standing and has that mean ε, and the sunlight is AM1.5G. The sphere is far smaller than the wavelength, and a value for a range is a mean over photon energy.", "The lowest plasmon is taken as the first energy at which ε₁ rises through zero with an ε₂ under 2, or under 5 if that zero is sharp. The strongest peak of energy loss can lie far higher."], "values": {"unscreened_plasma_energy_of_free_electrons_eV": 6.9, "least_unscreened_plasma_energy_over_polarisations_eV": 5.84, "polarisation_of_plasmon_and_onset": "across c", "lowest_plasmon_eV": 7.88, "interband_onset_eV": null, "reflectance_percent": {"450 nm": 79, "550 nm": 77, "633 nm": 77, "650 nm": 77}, "permittivity_at_633_nm": {"ε1": -27, "ε2": 26}, "interband_ε2": {"0.5 eV": 50, "0.75 eV": 41, "1 eV": 50, "1.25 eV": 50, "1.5 eV": 47, "2 eV": 24, "3 eV": 8.1, "5 eV": 1.5}, "plasmonic_quality_−ε1/ε2_at_633_nm": 1.0, "colour_CIELAB": {"L*": 90, "a*": 0, "b*": -2, "C*": 2}, "sunlight_absorbed_by_an_opaque_piece_percent": 22, "daylight_through_a_10_nm_film_percent": 15, "width_of_hyperbolic_range_eV": 0.0, "absorption_of_a_small_sphere_in_water_um2_per_um3": {"400 to 700 nm": 8.3, "700 to 1350 nm": 2.6}, "mean_interband_ε2_from_800_to_2500_nm": 47}, "structure": {"cell": {"a": 3.866, "c": 8.725}, "sites": [["Mg", "2a", 0, 0, 0], ["Hg", "4e", 0, 0, 0.3329]], "relaxed_in": "r²SCAN", "starting_structure": "a measured one from the Crystallography Open Database"}, "ground_state": {"method": "r²SCAN", "program": "dft", "energy_above_hull_meV_per_atom": 19, "magnetic_order": "none"}, "notes_on_the_results": {"notes": ["The free electrons' plasma energy is 6.90 eV (7.4 across c and 5.8 along c). The plasmon is given for light polarised across c, where the crystal conducts best. With the transitions between bands, the lowest plasmon lies at 7.88 eV, where that polarisation's ε₁ rises through zero and ε₂, with the free electrons' part, is 1.2. By axis, the lowest plasmons are: 7.88 eV across c and 7.24 eV (a zero at 1.03 eV is too damped) along c.", "Up to 8 eV, the mean ε₂ of the transitions between bands has a local peak of 52 at 1.3 eV. For light polarised across c, the ε₂ of the transitions between bands is already over 1 at 0.3 eV, the lowest energy that is looked at, so no onset is given. A clear window, in which it stays under 1 just above the plasmon, is looked for only where the plasmon lies under 5 eV.", "At 633 nm, by axis, ε is −18 + 23i across c and −44 + 33i along c. Depending on the polarisation, it reflects 73% across c and 85% along c, a contrast of 11 points by the unrounded values.", "The absorption of a small sphere of it in water has no strong, clear peak between 0.5 and 5 eV, but rises to 263 μm² per μm³ by 5 eV. The sphere's plasmon needs ε₁ near −3.5 and a small ε₂.", "From 7.25 eV to 7.88 eV, ε₁ is negative for one polarisation and positive for another, and that is the widest of several such stretches. But to count as hyperbolic it has to be larger in size than ε₂ in both, and no such range is 0.05 eV wide. Within that stretch it comes nearest at 7.39 eV, where ε is −0.18 + 1.0i across c and 0.17 + 0.94i along c."]}, "run_times": {"this_property": ["r²SCAN single point with independent-particle optics (3 atoms, 972 k-points, 20 empty bands): 8.4 min on 4 vCPUs (AMD EPYC)."]}}